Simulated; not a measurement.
{"formula": "NiSO4·H2O", "space_group": "C2/c", "property": "the elastic constants, and the bulk, shear and Young's moduli, in HSE06+D3", "method": {"name": "small strains in HSE06, starting from the crystal as relaxed in HSE06+D3", "program": "dft", "run_in": "HSE06+D3", "as_run": ["The DFT code strained the relaxed crystal in HSE06+D3. Its stresses aren't corrected for its coarse k-mesh, since we make no such correction for a magnetic insulator."], "by_quantity": ["bulk modulus: HSE06+D3, Hill's mean; near a switch in D3", "elastic constant C₁₁, elastic constant C₁₂, elastic constant C₁₃, elastic constant C₃₃, elastic constant C₄₄, elastic constant C₆₆, isotropic Poisson's ratio, isotropic shear modulus, isotropic Young's modulus: HSE06+D3; near a switch in D3"], "in_general": "The crystal is relaxed in HSE06, with D3 dispersion if its ground state is in HSE06+D3 or has layers, chains or molecules, and strained slightly along each independent direction, in its magnetic order. Each cell's atoms are relaxed on a coarse k-mesh, and r²SCAN's change of stress on a fine one corrects for that, except in magnetic, correlated or nearly gapless insulators. The moduli are Hill's means at 0 K. The DFT code relaxes the crystal and each strained cell's atoms, and gives the stresses. Our own scripts combine them and fit the constants."}, "notes": ["The DFT code strained the relaxed crystal in HSE06+D3. Its stresses aren't corrected for its coarse k-mesh, since we make no such correction for a magnetic insulator."], "caution": "Some of these results are doubtful; see the notes after them.", "structure": {"cell": {"a": 6.717, "b": 7.648, "c": 7.387, "beta": 116.91}, "sites": [["Ni", "4c", 0.25, 0.25, 0], ["H", "8f", 0.0879, 0.045, 0.7041], ["S", "4e", 0, 0.4098, 0.25], ["O", "4e", 0, 0.8798, 0.25], ["O", "8f", 0.0158, 0.3011, 0.0946], ["O", "8f", 0.2012, 0.4775, 0.8424]], "relaxed_in": "HSE06+D3", "starting_structure": "a measured one from the Crystallography Open Database"}, "values": {"bulk_modulus_in_HSE06+D3_in_GPa": "70 (near a switch in D3)", "shear_modulus_in_HSE06+D3_in_GPa": "36 (near a switch in D3)", "Young's_modulus_in_HSE06+D3_in_GPa": "92 (near a switch in D3)"}, "notes_on_the_results": {"notes": ["Elastic constants in GPa (atoms relaxed under strains of about 1%, x along a and y in the plane of a and b): C₁₁ = 173, C₁₂ = 72.9, C₁₃ = 40.6, C₂₂ = 103, C₂₃ = 36.3, C₃₃ = 101, C₄₄ = 37.7, C₅₅ = 47.4, C₆₆ = 28.6, C₁₅ = −30.9, C₂₅ = −8.6, C₃₅ = −7.8, C₄₆ = 6.3.", "A polycrystal, by Hill's mean: bulk modulus 70.3 GPa, shear modulus 35.7 GPa, Young's modulus 91.6 GPa, Poisson's ratio 0.28."], "on_the_method": {"caveats": ["D3's coefficients change steeply with this crystal's size, which may have given it a false cell, energy, modulus or magnetic order."]}}, "run_times": {"this_calculation": ["HSE06+D3 relaxation in a fixed cell for the elastic constants, 9 runs (36 atoms, 12 k-points, spin-polarised): from 41 s (6 steps) to 2.1 min (8 steps) on 16 vCPUs (AMD EPYC), summing to 11 min."]}}